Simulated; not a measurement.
{"formula": "Pb2MnPaS5", "space_group": "Cmc2_1", "property": "relaxed structure and formation energy", "method": {"name": "r²SCAN", "program": "dft", "known_error": "On compounds of Pa to Cm in our tests, with or without rVV10, it missed over 50 measured formation enthalpies by 0.07 to 0.08 eV per atom and 147 volumes by 2.2% on average. Its competing phases and elements may have used any of our builds. Put on one zero, their energies agreed within 0.13 meV per atom in nine of ten, but about one magnetic run in fifty ended in another state."}, "notes": ["The values with spin–orbit coupling rest on a further run, with no atom moved and the spins started along c. All the others leave it out. With Pa to Cm we haven't tested the coupling's effect on the formation energy against measurement, and it can differ much between functionals and between programs.", "The hull is built from a list of measured and predicted phases of these elements, in the same method. Most of those were relaxed by a learned potential and then loosely by DFT, which in a few left the potential's cell as it was.", "In our tests the cohesive energies of 22 transition metals missed by 0.4 eV per atom on average, and a compound carries its elements' errors in proportion.", "In our tests the cohesive energies of Th to Cm missed by up to 1 eV per atom.", "Without spin–orbit coupling, which lowers free atoms of Tl, Pb, Bi and Po, the cohesive energy is too high.", "A label such as Pb1 counts that element's sites, in the structure's order.", "Our list of phases has no other structure of this formula, so none was compared.", "Few compounds of Pa have been made, so a missing competing phase is likelier than usual.", "A partly filled 5f shell has several states in r²SCAN, and a calculation can end in one that is up to 0.1 eV per atom above the lowest, with another gap and another ranking of the magnetic orders.", "The moments on protactinium are the spins alone, without the orbital moment, which opposes the spin and is usually as large or larger. The real moments on protactinium, and their order, may be quite different, or they may vanish.", "Protactinium has no stable isotope, so this crystal is radioactive.", "Its band edges weren't searched for again with spin–orbit coupling, so its gap with that may be too wide. Its two gaps alone don't show whether spin–orbit coupling has inverted the bands.", "With spin–orbit coupling a gap in r²SCAN is usually too narrow, unless the bands are inverted, so it needn't be nearer the real one than the gap without.", "r²SCAN can choose the wrong magnetic order, or give one to a crystal that really has none."], "caution": "Some of these results are doubtful; see the notes after them.", "structure": {"cell": {"a": 4.067, "b": 17.22, "c": 12.859}, "sites": [["Pb", "4a", 0, 0.0965, 0], ["Pb", "4a", 0, 0.1179, 0.3476], ["Mn", "4a", 0, 0.4478, 0.2163], ["Pa", "4a", 0, 0.2107, 0.629], ["S", "4a", 0, 0.0514, 0.6152], ["S", "4a", 0, 0.2788, -0.0122], ["S", "4a", 0, 0.3086, 0.268], ["S", "4a", 0, 0.368, 0.6526], ["S", "4a", 0, 0.4944, 0.8828]], "relaxed_in": "r²SCAN", "before_relaxation": {"source": "a calculated one from the Alexandria database", "space_group": "Cmc2_1", "cell": {"a": 4.058, "b": 17.209, "c": 12.796}, "sites": [["Pb", "4a", 0, 0.0849, 0], ["Pb", "4a", 0, 0.1232, 0.3335], ["Mn", "4a", 0, 0.4354, 0.2303], ["Pa", "4a", 0, 0.2046, 0.6404], ["S", "4a", 0, 0.0479, 0.6362], ["S", "4a", 0, 0.2858, 0.0023], ["S", "4a", 0, 0.3004, 0.2783], ["S", "4a", 0, 0.3602, 0.6647], ["S", "4a", 0, 0.4973, 0.8905]]}}, "values": {"formation_energy_eV_per_atom": -1.148, "energy_above_hull_meV_per_atom": 40, "cohesive_energy_eV_per_atom": 4.48, "band_gap_eV": 0.33, "gap_is_direct": true, "least_direct_gap_eV": 0.33, "density_g_per_cm3": 6.35, "volume_Å3_per_atom": 25.01, "magnetic_order": "ferrimagnetic", "kind_of_order_is_decided_in_this_method": false, "net_moment_μB_per_formula_unit": 1.0, "formation_energy_with_spin_orbit_eV_per_atom": -1.094, "band_gap_with_spin_orbit_eV": 0.06, "dimensions_of_bonding": 3, "is_polar": true, "nearest_neighbours_Å": {"Mn–S": 2.36, "Pa–S": 2.73, "Pb–S": 2.84}, "neighbours": {"Pb1": "6 S at 2.89 to 3.14 Å", "Pb2": "6 S (2 at 2.84, 2 at 3.24 and 2 at 3.25 Å, the nearest two 91° apart) [1 more S at 3.44 Å]", "Mn": "5 S (4 at 2.36 to 2.49 and 1 at 3.28 Å)", "Pa": "6 S (5 at 2.73 and 1 at 2.75 Å) [PaS₆ octahedron, angles 84 to 96°]", "S1": "2 Mn at 2.41 Å (115° apart), 1 Pa at 2.75 Å and 1 Pb at 2.95 Å", "S2": "2 Pa at 2.73 Å (96° apart) and 3 Pb (1 at 3.14 and 2 at 3.25 Å)", "S3": "1 Mn at 2.49 Å and 2 Pa at 2.73 Å", "S4": "1 Pa at 2.73 Å, 4 Pb (2 at 2.89 and 2 at 3.24 Å) and 1 Mn at 3.28 Å", "S5": "1 Mn at 2.36 Å and 4 Pb (2 at 2.84 and 2 at 3.08 Å)"}, "shortest_distances_of_other_pairs_Å": {"Mn–Pa": 3.58, "Pb–Mn": 3.95, "Pb–Pa": 3.96}, "lowest_mixture_of_other_formulas": [{"formula": "PbS", "space_group": "Fm-3m", "share_of_atoms": 0.444, "formation_energy_eV_per_atom": -0.666, "structure_is_from": "the Materials Project"}, {"formula": "MnPa8S17", "space_group": "C2/m", "share_of_atoms": 0.361, "formation_energy_eV_per_atom": -1.866, "structure_is_by_analogy": true}, {"formula": "MnS", "space_group": "F-43m", "share_of_atoms": 0.194, "formation_energy_eV_per_atom": -1.12, "structure_is_from": "the Materials Project"}], "energy_above_that_mixture_meV_per_atom": 40}, "notes_on_the_results": {"notes": ["DFT reaches this structure both by itself and after a learned potential has taken the relaxation's first steps. No distortion of lower symmetry was looked for, except any that an order of spins or orbitals brings, so the crystal may be unstable against one.", "Through its 6 S, Pb1 shares edges with 4 Pb, 2 Mn and 2 Pa, and corners with 6 Pb (Pb–S–Pb 125 to 162°), 2 Mn and 1 Pa. Through its 6 S, Pb2 shares faces with 2 Pb, edges with 2 Pb, 2 Mn and 1 Pa, and corners with 6 Pb (Pb–S–Pb 125 to 162°) and 4 Pa. Through its 5 S, Mn shares edges with 4 Pb and 2 Pa, and corners with 2 Pb, 2 Mn (Mn–S–Mn 115°) and 1 Pa. Through its 6 S, Pa shares edges with 3 Pb, 2 Mn and 2 Pa, and corners with 5 Pb and 1 Mn.", "The formation energy is relative to fcc Pb, antiferromagnetic δ-Mn (lower in r²SCAN than its usual form), tetragonal Pa and orthorhombic S₈.", "The MnS in the mixture lies 45 meV per atom below its usual form, which is in space group Fm-3m (COD 9008675).", "The magnetic order is undecided, since the lowest states are too close to rank with confidence.", "The gap depends on the order: in r²SCAN and on the same k-points, another state, with opposed spins and no net moment, has a gap that is 0.14 eV wider.", "In its magnetic order, a distortion shifts atoms by up to 0.01 Å, which is averaged out in the structure that is given. Before that averaging, half of Mn has 5 S (4 at 2.36 to 2.49 and 1 at 3.26 Å) and half has 5 S (4 at 2.36 to 2.49 and 1 at 3.29 Å).", "Both edges of the gap belong to the majority spin. Its gap is called direct or indirect in the zone of the magnetic cell, which is twice as large as the crystal's primitive cell and folds its bands. r²SCAN puts the filled 5f levels of protactinium too high and the empty ones too low, so the real gap may be much wider than r²SCAN's."]}, "run_times": {"relaxation_and_ground_state": ["The learned potential PET-OMat, first guess at the structure, which DFT may not use (18 atoms): 8 s on 4 vCPUs (AMD EPYC).", "r²SCAN single point, 6 runs (18 atoms, spin-polarised): from 42 s (24 k-points, light settings) to 56 s (48 k-points, light settings) on 4 vCPUs (Intel Xeon), summing to 4.8 min.", "r²SCAN single point, 30 runs (spin-polarised): from 19 s (36 atoms, 12 k-points, light settings) to 2.9 min (36 atoms, 40 k-points, light settings) on 16 vCPUs (Intel Xeon), summing to 26 min.", "r²SCAN relaxation, 9 runs (spin-polarised): from 30 s (18 atoms, 120 k-points, 2 steps) to 6.6 min (36 atoms, 24 k-points, 9 steps) on 16 vCPUs (Intel Xeon), summing to 29 min.", "r²SCAN single point with band energies, 4 runs (36 atoms, spin-polarised): from 75 s (12 k-points, bands at 19 k-points) to 5.4 min (72 k-points, bands at 80 k-points) on 16 vCPUs (Intel Xeon), summing to 14 min.", "r²SCAN+SOC single point with band energies (36 atoms, 12 k-points, bands at 19 k-points): 3.2 min on 16 vCPUs (Intel Xeon).", "Together these used 20 vCPU-hours."]}}